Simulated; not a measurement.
{"formula": "C2H18MnN2O12S2", "space_group": "P-1", "property": "refractive index and optical absorption", "method": {"name": "r²SCAN+U+rVV10 by independent particles, moved to HSE06's gap, without excitons, local fields, phonons or spin–orbit coupling", "program": "dft", "known_error": "We have no test on magnets, and in our tests on 54 other crystals with direct gaps over 1.2 eV, it missed the refractive index measured below the gap by 3% on average."}, "notes": ["In a magnet one shift for all transitions is crude, and those within an ion's own shell, which colour many such crystals, are missing.", "The onsets share the error of HSE06's gap. We have no test on such salts of divalent manganese, and in our tests on ten ionic halides without moments, to which it gave 4 to 6 eV, HSE06 was 1.1 to 2.6 eV narrower than the measured band gap.", "The remaining notes are on the crystal's structure and ground state.", "In our tests on oxides of divalent Mn or Ni, the gap in r²SCAN with a U was mostly too narrow, by up to 1.8 eV.", "r²SCAN+U+rVV10 can choose the wrong magnetic order, or give one to a crystal that really has none."], "caution": "The crystal's structure or ground state is in some doubt; see the notes after the results.", "structure": {"cell": {"a": 6.812, "b": 7.032, "c": 7.256, "alpha": 75.01, "beta": 70.68, "gamma": 78.77}, "sites": [["N", "2i", 0.3185, 0.4953, 0.7588], ["H", "2i", 0.0421, 0.7441, 0.3564], ["H", "2i", 0.1667, 0.6167, 0.1968], ["H", "2i", 0.1969, 0.594, 0.7205], ["H", "2i", 0.254, 0.9602, 0.616], ["H", "2i", 0.257, 0.38, 0.8739], ["H", "2i", 0.3642, 0.3352, 0.5391], ["H", "2i", 0.4111, 0.9452, 0.734], ["H", "2i", 0.4037, 0.5663, 0.8083], ["H", "2i", 0.4185, 0.6894, 0.3705], ["Mn", "1a", 0, 0, 0], ["C", "2i", 0.4568, 0.4153, 0.5839], ["S", "2i", 0.2075, 0.2195, 0.2513], ["O", "2i", 0.0006, 0.7376, 0.607], ["O", "2i", 0.0687, 0.7373, 0.2166], ["O", "2i", 0.1779, 0.1823, 0.0689], ["O", "2i", 0.2659, 0.9261, 0.7519], ["O", "2i", 0.3261, 0.3931, 0.1866], ["O", "2i", 0.3258, 0.0439, 0.3449]], "relaxed_in": "r²SCAN+U+rVV10 (U = 1.7 eV on Mn)", "starting_structure": "a measured one from the Crystallography Open Database"}, "values": {"refractive_index_at_long_wavelengths": 1.55, "electronic_permittivity": 2.39, "refractive_index_at_589_nm": 1.56, "refractive_index_at_589_nm_by_polarisation": {"at 17° from b": 1.55, "at 43° from a": 1.56, "at 28° from c": 1.57}, "birefringence_at_long_wavelengths": 0.021, "birefringence_at_589_nm": 0.021, "abbe_number": 81, "onset_of_direct_absorption_at_1_per_μm_eV": 7.42, "onset_above_band_gap_eV": 1.46, "onset_of_direct_absorption_at_10_per_μm_eV": 8.95, "direct_absorption_at_589_nm_per_μm": 0, "efficiency_of_an_ideal_solar_cell_0.5_μm_thick_by_direct_absorption_percent": 0.0}, "ground_state": {"method": "r²SCAN+U+rVV10", "program": "dft", "energy_above_hull_meV_per_atom": 47, "magnetic_order": "ferromagnetic", "kind_of_order_is_decided_in_this_method": false}, "notes_on_the_results": {"notes": ["Every transition is moved up by 1.26 eV, which makes the least direct gap 5.99 eV, as in HSE06. The band gap in HSE06 is 5.96 eV, and without phonons nothing is absorbed between the two.", "The transition across r²SCAN+U+rVV10's least direct gap, at Γ, is forbidden or nearly so: its Kane energy 2|p|²/m is under 0.01 eV. The first transition at that point whose mean Kane energy is 1 eV or more lies 2.67 eV higher.", "Direct absorption that is under 1 per μm, but can still matter in a thick piece, begins at the least direct gap of 5.99 eV.", "Some polarisation reaches 1 per μm at 7.33 eV, and at 7.88 eV all of them do, a spread of 0.56 eV. The first polarisation lies at 34° from b and the last at 27° from a, 65° apart. In between, the strongest absorption falls back to 1.8 per μm, at 7.86 eV.", "Up to 13 eV, the mean ε₂, smoothed by 0.1 eV, has a peak of 2.4 at 11.1 eV.", "The remaining notes are on the crystal's structure and ground state.", "The magnetic order is undecided, since the lowest states are too close to rank with confidence.", "The gap depends on the order: in r²SCAN+U+rVV10 and on the same k-points, another state, with opposed spins and no net moment, has a gap that is 0.09 eV wider."]}, "run_times": {"this_property": ["HSE06 single point with band energies (37 atoms, 3×3×3 k-mesh, bands at 7 k-points, spin-polarised): 38 s on 16 vCPUs (AMD EPYC).", "r²SCAN+U+rVV10 single point with independent-particle optics (37 atoms, 180 k-points, 90-point k-mesh for the optics, 157 bands, k·p interpolation between the k-points, spin-polarised): 87 s on 16 vCPUs (AMD EPYC).", "r²SCAN+U+rVV10 single point with independent-particle optics (37 atoms, 180 k-points, 1 k-point for the optics, 63 empty bands, spin-polarised): 67 s on 16 vCPUs (AMD EPYC).", "Together these used 51 vCPU-minutes."]}}